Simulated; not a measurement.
{"property": "formation energy and charge levels of a defect in a 2D semiconductor or insulator", "host": "monolayer MoSe₂ (2H)", "formula": "MoSe2", "defect": "an adatom of Na", "symbol": "Na_ad", "series": ["Adatoms on monolayer MoSe₂, with what is put in changing", "Monolayers with Na as an adatom, with the host changing"], "method": "Plane-wave PAW DFT in our DFT code, on a free-standing monolayer that repeats only in its plane, with no symmetry and no vibrations. r²SCAN+rVV10 made 73 rough relaxations in a cell of 48 sites at one k-point, from different sites, remade bonds, random moves and net spins, and from the lowest neutral shapes among 120 relaxations in the learned potential PET-MAD and in another. r²SCAN+rVV10 relaxed the lowest few at each charge in the main cell of 108 sites at Γ, and HSE06, which has no dispersion here, relaxed the lowest few of those, and each charge's shape at the next. r²SCAN+rVV10 also tried HSE06's lowest. rev-vdW-DF2 relaxed only r²SCAN+rVV10's lowest, or failing that HSE06's. Each of these three functionals has its own lattice, which is held. Forces were brought under 0.025 eV/Å. The charges from −2 to +2 were tried. The screened hybrid is a single point on HSE06's structure. It is r²SCAN with a share of exact exchange that follows the sheet's calculated screening, from 6% at short range to 100% at long range. Spin–orbit coupling is only in the values that name it, which are single points with any moment along the normal. Each listed charge's lowest state in the main cell was tested by our DFT code's search for lower electronic states. A charged cell is corrected to a lone defect by our own form of the dielectric-slab correction (after Komsa and others, Phys. Rev. X 4, 031044), with r²SCAN+rVV10's static polarisabilities and the far atoms' potentials.", "lab_check_and_known_error": "This kind missed its lab check for levels, sites and ionisation energies, and passed it for the type of doping. The levels were measured by tunnelling in Mo and W dichalcogenides on substrates, while these sheets are free, and are themselves uncertain by 0.1 to 0.35 eV. With spin–orbit shifts added, HSE06's one-electron levels missed 21 measured depths by 0.30 eV on average (14% of the gap, against a mark of 10%), mostly by being shallower, and ordered 87% of clearly different pairs rightly. Its charge transition levels missed 12 by 0.29 eV (15%), the screened hybrid's by 0.27 (14%), and both ordered only 55% rightly. HSE06 had the measured type of doping in 24 of 26 cases, and the site, shape or spin in 10 of 14, some of them measured on thicker crystals, and two hosts' ionisation energies missed by 3% on average. Before doubtful measurements were set aside those were 25 of 29, 10 of 15 and, for three hosts, 6%. No formation energy was checked against a measurement. In r²SCAN+rVV10, and mostly in Mo and W dichalcogenides, a cell about twice as large moved formation energies and levels by 0.02 eV on average (under 1% of the mean energy or gap), though a shallow carrier's can move by 0.2. In that functional VASP repeated 49 formation energies to 0.02 eV on average (0.7% of their mean size), and 99 levels to under 0.01 eV (0.3% of the gap). In 59 cases from across this kind, a search with three times the starts found an HSE06 state that was over 0.1 eV lower (4% of a typical gap) at 10 of 195 charges, by up to 0.85 eV, though at none in a Mo or W dichalcogenide.", "definitions": "A defect counts as named while its guests stay near their sites and no other atom leaves its own by most of a bond. Other defects of the same atoms, such as swaps, weren't searched in full. Charge transition levels are thermodynamic, between the lowest shapes and spins found at each charge, and include the weakly screened energy of charging a sheet in vacuum. Of the band gaps, only the screened hybrid's and G₀W₀'s have that energy too, so a level just beyond another method's edge (a negative depth) can be inside a free sheet's gap. The screened hybrid's depths can be a few tenths of an eV too large, as its gap is mostly wider than G₀W₀'s and lacks spin–orbit coupling. A substrate or a dielectric would narrow the gap, and make donors and acceptors shallower. A carrier spreads over the cell if its mean weight on the outer half of the atoms is over 60% of that on all. A charge that is only such a carrier isn't counted, and a method that doesn't hold a charge has no value for its levels. A defect that is positive at mid-gap acts as a donor, and one that is negative as an acceptor, while a neutral one may still be a deep trap. There two charges are given where a level lies within 0.1 eV, and a neutral defect's spread carrier counts as given up. The screening length is 2π times the in-plane polarisability. One-electron levels are Kohn–Sham eigenvalues above that method's valence band, aligned by the far atoms with no charge correction. They're among the ten bands on either side of the last filled one, less those that spread over the cell. Without spin or spin–orbit coupling each holds two electrons. HSE06's solid reservoirs have r²SCAN+rVV10's cells, which are scaled to its own minimum unless they hold layers, chains or molecules. In a limit that is rich in one of the host's elements, the monolayer sets the other's, and no further compound is considered. A method in which the monolayer is unstable against its elements has no such limits. Heights count from the bent sheet, and nearest atoms are in Å from the defect's middle, with z along the normal. Moments are Hirshfeld's. A small v is a vacancy.", "notes": ["At the charge +2, r²SCAN+rVV10 didn't hold a further hole at the defect.", "At the charge -1, r²SCAN+rVV10 didn't hold a further electron at the defect.", "At the charge -2, r²SCAN+rVV10 didn't hold a further electron at the defect."], "host_values": {"lattice_constants_Å": {"HSE06": [3.281], "r²SCAN+rVV10": [3.304], "rev-vdW-DF2": [3.304]}, "bonds_in_HSE06_Å": {"Mo–Se": [2.51]}, "band_gap_eV": {"HSE06": 1.98, "screened hybrid": 2.44, "r²SCAN+rVV10": 1.57, "rev-vdW-DF2": 1.49, "r²SCAN+rVV10 with spin–orbit coupling": 1.46, "G₀W₀ from r²SCAN, on HSE06's structure": 2.18}, "valence_band_from_the_vacuum_eV": {"HSE06": -5.72, "screened hybrid": -5.99, "r²SCAN+rVV10": -5.58, "rev-vdW-DF2": -5.53, "r²SCAN+rVV10 with spin–orbit coupling": -5.48}, "static_screening_length_in_r²SCAN+rVV10_Å": 49.5, "carriers_trapped_by_the_perfect_sheet": {"about": "In the same cells and methods, the sheet with no defect was searched for a pair of holes or of electrons that traps itself, from joined atoms and broken bonds, and in HSE06 for a single carrier, from a few distortions. A positive depth means that they are lower trapped than in the band, and a negative one that the state is metastable. No barrier to trapping was calculated, and none of this was checked against a measurement.", "states": [{"carriers": "an electron", "structure_in_HSE06": "No bond is made or broken. The largest moment is 0.53 μB, on Mo.", "transition": "(0/-1)", "below_the_conduction_band_eV": {"HSE06": -0.29, "screened hybrid": -0.07}}]}, "formation_energy_eV_per_formula_unit": {"HSE06": -2.31, "r²SCAN+rVV10": -2.05, "rev-vdW-DF2": -1.85}}, "formation_energy_when_neutral_eV": {"caution": "Some of these results are doubtful; see the notes after them.", "from bcc Na": {"HSE06": 0.12, "r²SCAN+rVV10": -0.14, "rev-vdW-DF2": 0.02}, "notes_on_the_results": {"caution": ["The defect overlaps its images, so this value depends on the cell's size. In r²SCAN+rVV10 it moves by +0.12 eV from Γ to the zone's boundary. In r²SCAN+rVV10 a carrier spreads over the cell, unlike in HSE06."]}}, "energy_released_as_the_free_neutral_atom_joins_the_sheet_eV": {"HSE06": 0.93, "r²SCAN+rVV10": 1.27, "rev-vdW-DF2": 1.0}, "charge_with_the_Fermi_level_at_mid_gap": {"HSE06": "+1", "screened hybrid": "+1", "r²SCAN+rVV10": "+1", "rev-vdW-DF2": "+1"}, "charges_stable_within_the_gap": {"HSE06": [1, 0], "screened hybrid": [1, 0]}, "charge_transition_levels": [{"transition": "(+1/0)", "caution": "Some of these results are doubtful; see the notes after them.", "from_the_vacuum_eV": {"HSE06": -4.23, "screened hybrid": -4.24, "r²SCAN+rVV10": -4.37, "rev-vdW-DF2": -4.42, "r²SCAN+rVV10 with spin–orbit coupling": -4.37}, "above_the_valence_band_eV": {"HSE06": 1.5, "screened hybrid": 1.75, "r²SCAN+rVV10": 1.21, "rev-vdW-DF2": 1.11, "r²SCAN+rVV10 with spin–orbit coupling": 1.12}, "below_the_conduction_band_eV": {"HSE06": 0.48, "screened hybrid": 0.69, "r²SCAN+rVV10": 0.36, "rev-vdW-DF2": 0.38, "r²SCAN+rVV10 with spin–orbit coupling": 0.35}, "notes_on_the_results": {"caution": ["The defect overlaps its images, so this value depends on the cell's size. In r²SCAN+rVV10 it moves by +0.12 eV from Γ to the zone's boundary. In r²SCAN+rVV10 and r²SCAN+rVV10 with spin–orbit coupling a carrier spreads over the cell, unlike in HSE06."]}}], "agreement_of_the_methods": "HSE06, r²SCAN+rVV10 and rev-vdW-DF2 all put the formation energy from the elements within 0.15 eV of zero. HSE06, screened hybrid, r²SCAN+rVV10 and rev-vdW-DF2 agree on its charge at mid-gap. From the vacuum, the 4 functionals' (+1/0) levels span 0.19 eV, or 10% of HSE06's gap.", "states": [{"charge": 1, "method": "HSE06", "net_spin_μB": 0, "structure": "One Na lies 2.23 Å beyond the sheet's outer plane of atoms, in line with a site of Mo along the normal, with 3 Se at 2.94 Å.", "Bader_charges_e": ["Na +0.91"], "one_electron_levels_in_the_gap_eV": {"HSE06": [], "r²SCAN+rVV10 with spin–orbit coupling": []}, "charge_correction_eV": 0.97, "nearest_atoms": ["Na 0.00 0.00 3.90", "Se 0.00 1.91 1.66", "Se 1.66 -0.96 1.66", "Se -1.66 -0.96 1.66", "Mo 0.00 0.00 0.02"], "next_states_found": [{"higher_by_eV": {"HSE06": 0.03}, "net_spin_μB": 0, "structure": "One Na lies 2.27 Å beyond the sheet's outer plane of atoms, in a hollow, with 3 Se at 2.96 (×2) and 2.98 Å."}]}, {"charge": 0, "method": "HSE06", "net_spin_μB": 1, "structure": "One Na lies 2.13 Å beyond the sheet's outer plane of atoms, in line with a site of Mo along the normal, with 3 Se at 2.88 Å and 1 Mo at 3.77 Å.", "largest_moments_μB": ["Mo 0.52", "Mo 0.05", "Mo 0.05", "Mo 0.05"], "Bader_charges_e": ["Na +0.88"], "one_electron_levels_in_the_gap_eV": {"HSE06": ["1.59: up, filled, 74% on Mo, 23% on Se"], "r²SCAN+rVV10 with spin–orbit coupling": []}, "nearest_atoms": ["Na 0.00 0.00 3.79", "Se 1.67 -0.96 1.65", "Se -1.67 -0.96 1.65", "Se 0.00 1.93 1.65", "Mo 0.00 0.00 0.02"], "next_states_found": [{"higher_by_eV": {"HSE06": 0.0}, "net_spin_μB": 1, "structure": "One Na lies 2.13 Å beyond the sheet's outer plane of atoms, in a hollow, with 3 Se at 2.84 and 2.90 (×2) Å."}]}], "lowest_neutral_shapes_of_the_search": [{"method": "r²SCAN+rVV10, roughly, in the small cell", "above_the_lowest_eV": 0.0, "net_spin_μB": 1, "structure": "One Na lies 2.08 Å beyond the sheet's outer plane of atoms, in line with a site of Mo along the normal, with 3 Se at 2.85 Å and 1 Mo at 3.73 Å."}, {"method": "r²SCAN+rVV10, roughly, in the small cell", "above_the_lowest_eV": 0.05, "net_spin_μB": 1, "structure": "One Na lies 2.11 Å beyond the sheet's outer plane of atoms, in a hollow, with 3 Se at 2.83 and 2.88 (×2) Å."}], "run_times": ["r²SCAN+rVV10 single point in our DFT code (48 atoms): 16 s on 4 vCPUs (AMD EPYC).", "r²SCAN+rVV10 rough relaxations of the search, up to eight in turn, in our DFT code, 14 runs (49 atoms): 214 to 8,111 s each on 4 vCPUs (AMD EPYC, Intel Xeon).", "relaxations with a learned potential, and not DFT (49 atoms): 2 s on one shared H100.", "relaxations with the learned potential PET-MAD, and not DFT (49 atoms): 112 s on 16 vCPUs (AMD EPYC).", "r²SCAN+rVV10 single point in our DFT code, 4 runs (108 to 109 atoms): 37 to 145 s each on 16 vCPUs (AMD EPYC, Intel Xeon).", "r²SCAN+rVV10 relaxation in our DFT code, 12 runs (109 atoms): 71 to 2,542 s each on 16 vCPUs (AMD EPYC, Intel Xeon).", "HSE06 single point in our DFT code (108 atoms): 18 s on one H200.", "HSE06 relaxation in our DFT code, 4 runs (109 atoms): 11 to 36 s each on one H200.", "HSE06 search for a lower electronic state in our DFT code, 2 runs (109 atoms): 53 to 58 s each on one H200.", "HSE06 search for a lower electronic state in our DFT code, 2 runs (109 atoms): 2,589 to 2,853 s each on 32 vCPUs (Intel Xeon).", "r²SCAN+rVV10 search for a lower electronic state in our DFT code, 4 runs (109 atoms): 346 to 847 s each on 16 vCPUs (AMD EPYC).", "screened hybrid single point in our DFT code (108 atoms): 23 s on one H200.", "screened hybrid single point with a search for a lower electronic state in our DFT code, 2 runs (109 atoms): 38 to 148 s each on one H200.", "rev-vdW-DF2 single point in our DFT code (108 atoms): 30 s on 16 vCPUs (AMD EPYC).", "rev-vdW-DF2 relaxation with a search for a lower electronic state in our DFT code, 2 runs (109 atoms): 42 to 193 s each on 16 vCPUs (AMD EPYC).", "r²SCAN+rVV10 spin–orbit single point in our DFT code (108 atoms): 14 s on one H200.", "r²SCAN+rVV10 spin–orbit single point with a search for a lower electronic state in our DFT code, 2 runs (109 atoms): 18 to 63 s each on one H200."]}